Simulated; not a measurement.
{"formula": "YAg5Al7", "space_group": "Imm2", "property": "plasma frequency and Fermi velocity", "method": {"name": "r²SCAN", "program": "The DFT code and BoltzTraP2 26.3.1", "known_error": "In our tests on 28 metals, its plasma frequencies missed the measured ones by 13% in the median and were mostly too high, most of all in the magnets Fe and FeSn, at 1.7 and 2.6 times the measured."}, "notes": ["BoltzTraP2 interpolated the bands from 2811 irreducible k-points. The sums over the Fermi surface are at 300 K, without spin–orbit coupling. The plasma frequency is Drude's, unscreened. All electrons are taken to have one mean free path λ, which isn't calculated. Correlations that make electrons heavier are left out."], "values": {"plasma_frequency_eV": 4.6, "rms_fermi_velocity_1e5_m_per_s": 7.56, "resistivity_times_mean_free_path_1e-16_ohm_m2": 18.5, "lowest_plasma_frequency_eV": 4.08, "highest_plasma_frequency_eV": 5.12, "resistivity_times_mean_free_path_along_best_axis_1e-16_ohm_m2": 15.5, "resistivity_times_mean_free_path_along_worst_axis_1e-16_ohm_m2": 24.2}, "structure": {"cell": {"a": 5.48, "b": 9.196, "c": 9.005}, "sites": [["Y", "2a", 0, 0, 0], ["Ag", "2b", 0, 0.5, 0.2854], ["Ag", "8e", 0.2488, 0.2586, 0.7444], ["Al", "2a", 0, 0, 0.3544], ["Al", "2a", 0, 0, 0.6482], ["Al", "2b", 0, 0.5, 0.7201], ["Al", "4d", 0, 0.2863, 0.4928], ["Al", "4d", 0, 0.3533, 0.0024]], "relaxed_in": "r²SCAN", "starting_structure": "a calculated one from the Alexandria database"}, "ground_state": {"method": "r²SCAN", "program": "dft", "energy_above_hull_meV_per_atom": 7, "magnetic_order": "none"}, "notes_on_the_results": {"notes": ["The plasma frequency is 5.12 eV along a, 4.54 along b and 4.08 along c, with a root mean square of 4.60. On their own k-mesh, these sums have 0.25 states per eV and atom at the Fermi level.", "The resistivity times λ is 15.5 × 10⁻¹⁶ Ω m² along a, 17.8 along b and 24.2 along c, with a harmonic mean of 18.5."]}, "run_times": {"this_property": ["r²SCAN single point with band energies, 10 runs (13 atoms, 180 k-points): from 11 s (bands at 59 k-points) to 69 s (bands at 1,405 k-points) on 16 vCPUs (AMD EPYC), summing to 6.2 min.", "BoltzTraP2, band interpolation and Boltzmann transport, 5 runs (13 atoms, 5 bands): from 9 s (59 irreducible k-points) to 72 s (2,811 irreducible k-points) on 4 vCPUs (AMD EPYC), summing to 2.0 min.", "Together these used 1.8 vCPU-hours."]}}